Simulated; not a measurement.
{"formula": "Mn2AlO4", "space_group": "Pnma", "property": "effective masses", "method": {"name": "r²SCAN+U without spin–orbit coupling or phonons, as the bare bands' conductivity masses, averaged over each edge's carriers at 300 K", "program": "The DFT code and BoltzTraP2 26.3.1"}, "notes": ["A carrier's mass is the harmonic mean over directions.", "The distance to the next band is the least at one k-point, among the states within 0.1 eV of the edge.", "The moments are held in their order, which a real crystal may have lost at 300 K. Another order, even of nearly the same energy, can halve or double a heavy mass.", "These masses can depend strongly on the U, and with the same U two codes differed by a quarter in one of our tests. Real carriers in such a crystal may hop as small polarons, which are left out.", "Coordinates of k are in the reciprocal axes of the conventional cell.", "The remaining notes are on the crystal's structure and ground state.", "In our tests on oxides, the gap in r²SCAN with a U missed measured ones by 0.5 eV on average, and was about as often too wide as too narrow.", "r²SCAN+U can choose the wrong magnetic order, or give one to a crystal that really has none."], "caution": "Some of these results are doubtful; see the notes after them.", "values": {"electron_mass_mₑ": 1.5, "electron_masses_by_direction_mₑ": {"along c": 0.78, "along b": 1.7, "along a": 12}, "electron_density_of_states_mass_mₑ": 1.9, "effective_density_of_conduction_states_at_300_K_per_cm3": 6.7e+19, "conduction_bottom_at": "zone-boundary point k = (0.5, 0, 0.5)", "distance_to_the_next_conduction_band_of_its_spin_eV": 0.55, "hole_mass_mₑ": 3.5, "hole_masses_by_direction_mₑ": {"along c": 1.8, "along b": 3.9, "along a": 35}, "hole_density_of_states_mass_mₑ": 7.0, "effective_density_of_valence_states_at_300_K_per_cm3": 4.6e+20, "valence_top_at": "near k = (0.5, 0.37, 0.5)", "distance_to_the_next_valence_band_of_its_spin_eV": 0.0}, "structure": {"cell": {"a": 10.249, "b": 6.226, "c": 4.915}, "sites": [["Mn", "4a", 0, 0, 0], ["Mn", "4c", 0.2213, 0.25, 0.4653], ["Al", "4c", 0.4106, 0.25, 0.9195], ["O", "4c", 0.0651, 0.25, 0.7572], ["O", "4c", 0.407, 0.25, 0.268], ["O", "8d", 0.1491, 0.5204, 0.2448]], "relaxed_in": "r²SCAN+U (U = 1.7 eV on Mn)", "starting_structure": "a calculated one from the Materials Project"}, "ground_state": {"method": "r²SCAN+U", "program": "dft", "energy_above_hull_meV_per_atom": 95, "magnetic_order": "antiferromagnetic"}, "notes_on_the_results": {"notes": ["The gap of these bands, 0.66 eV, is well under HSE06's, 1.81, but HSE06 can overstate the gaps of such compounds, so either may be the nearer.", "The remaining notes are on the crystal's structure and ground state.", "Another structure of this formula, one built by analogy in space group Imma, lies 74 meV per atom below the crystal."], "on_the_method": {"known_error": "We have no test on magnets or on bands as narrow as its holes', whose masses depend strongly on the functional and the U, and whose real carriers often hop as small polarons."}}, "run_times": {"this_property": ["r²SCAN+U single point with band energies, 5 runs (28 atoms, 120 k-points, spin-polarised): from 31 s (bands at 57 k-points) to 84 s (bands at 320 k-points) on 16 vCPUs (AMD EPYC), summing to 5.2 min.", "BoltzTraP2, band interpolation and Boltzmann transport (28 atoms, 12 bands, 562 irreducible k-points): 6 s on 4 vCPUs (AMD EPYC).", "Together these used 83 vCPU-minutes."]}}